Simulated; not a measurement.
{"formula": "Sc4MnAg3", "space_group": "P4/mmm", "property": "Bader charges", "method": {"name": "r²SCAN, with Bader's analysis of the density", "program": "our DFT code", "known_error": "In our tests on over 100 crystals, our DFT code's and VASP's mean charges of an element differed by 0.01 e in the median, and by about 0.3 e at most, in perchlorates, where our DFT code's match a calculation with all the electrons."}, "notes": ["Sites are numbered by element in the order of the structure's list, and are given only where an element's atoms differ by 0.05 e or more.", "A Bader charge is not an oxidation state: in a salt it's usually smaller, and in an alloy it also counts how the atoms share the space.", "Our own script averages the atoms' charges, and gives any maximum of the density on a bond between two like atoms of a non-metal or metalloid to those atoms.", "Electrons between the atoms, as in an electride, count as an atom's unless the density has a maximum there.", "The remaining notes are on the crystal's structure and ground state.", "r²SCAN can give a metal moments that are too large, or that the real one lacks, and can choose the wrong order."], "structure": {"cell": {"a": 3.415, "c": 13.585}, "sites": [["Sc", "2g", 0, 0, 0.1209], ["Sc", "2g", 0, 0, 0.3744], ["Mn", "1c", 0.5, 0.5, 0], ["Ag", "1d", 0.5, 0.5, 0.5], ["Ag", "2h", 0.5, 0.5, 0.2468]], "relaxed_in": "r²SCAN", "starting_structure": "a calculated one from the Alexandria database"}, "values": {"mean_charges_e": {"Sc": 1.48, "Mn": -1.29, "Ag": -1.54}, "charges_of_unlike_sites_e": {"Sc1": 1.41, "Sc2": 1.55}, "mean_basin_volumes_Å3": {"Sc": 12.4, "Mn": 25.5, "Ag": 27.8}}, "ground_state": {"method": "r²SCAN", "program": "our DFT code", "energy_above_hull_meV_per_atom": 21, "magnetic_order": "antiferromagnetic"}, "run_times": {"this_property": ["Our DFT code, r²SCAN single point with Bader charges (16 atoms, 288 k-points, spin-polarised): 32 s on 16 vCPUs (AMD EPYC)."]}}